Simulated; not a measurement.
{"material": "I-42d SiO₂(100) on P6₃/mmc Co(10-10)", "what": "A dielectric film's permittivity, and the inverse capacitance of its ideal interface, calculated in r²SCAN+rVV10", "check_against_measurements": "The interface capacitance from this method failed its check against measurements, so it is only an ideal, abrupt interface's and shouldn't be taken for a real device's. On six measured capacitors it did worse than guessing, being about 60 m²/F too low for two of amorphous Al₂O₃, for which sapphire stood in, and from 7 too low to 9 too high for the others. The permittivities were far better than guessing, but also missed the bars that were set beforehand: the static one through a few crystals with soft modes, and the electronic one narrowly.", "cell": {"method": "Both lattices are from r²SCAN+rVV10 in VASP, and the electrode is strained to fit the film. This is the pair's smallest fit, whose faces needn't be those that would grow. The learned potential PET-MAD, with D3's dispersion, relaxed 32 placings and chose the endings and how the two lie. The potential has no spin, so it held the electrode rigid, with stand-ins for any Fe or Co. r²SCAN+rVV10 in our DFT code then relaxed the stack to 0.01 eV/Å, within any symmetry that it nearly had, and with the electrode's last 3 Å held where that potential left it. In DFT the electrode started as a ferromagnet. It wasn't searched for unstable modes, and nothing tests whether the two would react.", "film": {"bulk_lattice_lengths_A": [4.886, 4.886, 7.298], "atoms": 108, "thickness_between_outer_atoms_A": 21.9, "plane_at_the_interface_before_relaxing": "2 O"}, "electrode": {"bulk_lattice_lengths_A": [2.466, 2.466, 4.003], "atoms": 70, "thickness_between_outer_atoms_A": 9.2, "plane_at_the_interface_before_relaxing": "7 Co", "strain_in_the_plane": "+4.2% and −1.0%"}, "shortest_distance_across": "1.97 Å, from the electrode's Co to the film's O"}, "with_frozen_ions": {"method": "r²SCAN+rVV10, with electrons and then holes drawn in by a charged sheet over the film. The ions are frozen.", "program": "our DFT code", "no_value": "The gate changed the filling of the film's own levels by more than our limit, which is 2% of the added carriers, with both electrons and holes. That says nothing of a real stack's leakage, since this functional's gaps are too narrow and the levels may belong to the film's cut faces."}, "bulk_crystal": {"method": "The dielectric response of the film's bulk crystal in r²SCAN+rVV10, along the film's normal, at 0 K and in a fixed cell", "program": "our DFT code", "known_error": "Against measurements, the electronic value was 5% too high on average (41 crystals). The static one was a median of 5% off (43), but up to 60% too high where a mode is soft, and over three times too high in rutile.", "pressure_at_this_lattice_GPa": -0.3, "static_permittivity": 3.75, "electronic_permittivity": 2.2}, "structure": {"about": "As relaxed above. The first 108 atoms are the film's.", "cell_in_the_plane_A": [[4.886, 0.0], [0.0, 14.596]], "symbols": "O O Si Si O O O O Si Si O O O O Si Si O O O O Si Si O O O O Si Si O O O O Si Si O O O O Si Si O O O O Si Si O O O O Si Si O O O O Si Si O O O O Si Si O O O O Si Si O O O O Si Si O O O O Si Si O O O O Si Si O O O O Si Si O O O O Si Si O O O O Si Si O O Co Co Co Co Co Co Co Co Co Co Co Co Co Co Co Co Co Co Co Co Co Co Co Co Co Co Co Co Co Co Co Co Co Co Co Co Co Co Co Co Co Co Co Co Co Co Co Co Co Co Co Co Co Co Co Co Co Co Co Co Co Co Co Co Co Co Co Co Co Co", "positions_A": "1.84 4.35 38.07; 3.85 6.24 37.44; 2.54 5.22 37.06; 4.94 14.17 36.56; 1.53 6.44 36.36; 4.53 0.82 35.67; 3.19 4.57 35.66; 1.45 2.63 35.00; 0.21 1.77 34.46; 2.65 3.60 34.51; 3.88 2.69 33.96; 2.08 4.48 33.28; 0.70 0.83 33.24; 3.84 6.32 32.57; 2.62 5.39 32.06; 5.06 7.21 31.99; 1.40 6.29 31.51; 4.54 0.81 30.78; 3.17 4.45 30.87; 1.37 2.67 30.13; 5.05 1.76 29.57; 2.61 3.59 29.63; 3.81 2.67 29.07; 2.09 4.58 28.47; 0.69 0.89 28.32; 3.87 6.30 27.57; 2.62 5.36 27.17; 0.16 -0.08 27.14; 1.43 6.26 26.57; 4.50 0.77 25.87; 3.10 4.28 26.07; 1.30 2.61 25.10; 4.96 1.68 24.62; 2.56 3.54 24.74; 3.73 2.61 24.14; 2.13 4.67 23.68; 0.50 0.74 23.39; 3.80 6.50 22.69; 2.62 5.45 22.36; 0.35 -0.24 22.12; 1.37 6.24 21.73; 4.72 0.57 20.82; 3.18 4.36 21.31; 1.72 2.33 20.42; 0.40 1.66 19.77; 2.82 3.45 20.04; 4.17 2.77 19.50; 2.24 4.36 18.85; 0.74 1.01 18.33; 4.35 5.70 17.87; 2.81 5.27 17.66; 4.88 0.09 17.21; 1.91 6.61 17.57; 2.64 4.40 16.27; 1.84 11.64 38.09; 3.86 13.52 37.46; 2.55 12.52 37.08; 4.93 6.87 36.52; 1.54 13.75 36.40; 4.52 8.10 35.62; 3.17 11.86 35.68; 1.42 9.94 34.99; 0.19 9.08 34.42; 2.63 10.91 34.51; 3.85 10.00 33.95; 2.06 11.81 33.29; 0.68 8.18 33.18; 3.85 13.59 32.55; 2.62 12.68 32.06; 5.07 -0.09 32.01; 1.42 13.60 31.49; 4.53 8.05 30.71; 3.14 11.70 30.89; 1.40 9.88 30.10; 5.05 9.01 29.52; 2.61 10.84 29.63; 3.84 9.96 29.05; 2.06 11.84 28.49; 0.68 8.17 28.24; 3.83 13.64 27.73; 2.61 12.70 27.25; 0.20 7.20 27.03; 1.39 13.58 26.66; 4.61 8.06 25.75; 3.17 11.69 26.12; 1.44 9.94 25.18; 5.10 9.07 24.59; 2.67 10.92 24.80; 3.88 10.05 24.18; 2.20 12.02 23.72; 0.71 8.29 23.26; 4.24 13.13 22.44; 2.74 12.56 22.29; 0.20 7.28 22.10; 1.80 13.76 21.77; 4.70 8.07 20.74; 2.67 11.31 21.28; 1.84 9.39 19.67; 0.28 8.98 19.50; 2.76 10.72 19.80; 4.30 10.34 19.49; 2.27 11.83 18.74; 0.02 8.26 18.08; 3.58 14.00 17.98; 2.57 12.82 17.53; 0.35 6.93 17.19; 1.09 13.40 17.07; 3.15 12.05 16.21; 1.56 0.66 6.00; 4.00 0.66 6.70; 0.86 1.70 8.10; 3.31 1.70 8.80; 1.51 0.65 10.23; 4.02 0.65 10.92; 0.80 1.71 12.33; 3.30 1.69 13.03; 1.58 0.72 14.45; 4.09 0.73 15.14; 2.96 13.17 6.00; 0.51 13.17 6.70; 2.26 14.21 8.10; 4.70 14.21 8.80; 2.91 13.17 10.23; 0.52 13.16 10.92; 2.20 14.22 12.34; 4.71 14.23 13.05; 2.96 13.22 14.46; 0.52 13.20 15.10; 4.35 11.08 6.00; 1.91 11.08 6.70; 3.65 12.13 8.10; 1.21 12.13 8.80; 4.30 11.09 10.24; 1.93 11.09 10.92; 3.60 12.13 12.38; 1.21 12.14 13.06; 4.33 11.08 14.52; 1.92 11.04 15.04; 2.26 6.91 6.00; 4.70 6.91 6.70; 1.56 7.95 8.10; 4.00 7.95 8.80; 2.21 6.91 10.23; 4.72 6.91 10.89; 1.49 7.96 12.34; 3.99 7.96 12.96; 2.20 6.95 14.40; 4.74 6.93 14.96; 0.86 9.00 6.00; 3.31 9.00 6.70; 0.16 10.04 8.10; 2.61 10.04 8.80; 0.81 9.01 10.23; 3.31 9.01 10.89; 0.12 10.06 12.35; 2.62 10.03 13.04; 0.83 9.02 14.46; 3.33 8.91 15.05; 3.65 4.83 6.00; 1.21 4.83 6.70; 2.96 5.87 8.10; 0.51 5.87 8.80; 3.61 4.82 10.23; 1.24 4.80 10.90; 2.91 5.87 12.34; 0.52 5.84 12.96; 3.60 4.88 14.47; 1.15 4.83 15.07; 0.16 2.74 6.00; 2.61 2.74 6.70; 4.35 3.78 8.10; 1.91 3.78 8.80; 0.11 2.74 10.23; 2.63 2.73 10.91; 4.29 3.78 12.35; 1.93 3.77 13.05; 0.14 2.75 14.42; 2.68 2.70 15.21"}, "run_times": ["structure search with the learned potential PET-MAD and D3 (178 atoms): 544 s on 16 vCPUs (AMD EPYC).", "r²SCAN+rVV10 relaxation of the stack in our DFT code (178 atoms): 2,057 s on 32 vCPUs (AMD EPYC).", "r²SCAN+rVV10 gating of the stack with frozen ions in our DFT code, 2 runs (178 atoms): 1,678 to 1,715 s each on 60 vCPUs (Intel Xeon).", "r²SCAN+rVV10 dielectric response of the bulk crystal in our DFT code (6 atoms): 30 s on 16 vCPUs (AMD EPYC)."]}